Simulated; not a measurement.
{"material": "amorphous Sr₀.₇Hf₀.₃O₁.₃ on Si", "family": "amorphous insulators on silicon, germanium and other cubic channels", "design": {"channel": "Si", "host": "Sr", "guest": "Hf", "share": 0.3, "nitrogen": 0}, "what": "one periodic stack of amorphous Sr₀.₇Hf₀.₃O₁.₃ and Si(001), with two interfaces", "formula": "Hf14Sr33O77Si88", "method": "A stack is periodic, with two abrupt interfaces on Si(001), and has no native oxide, interlayer, hydrogen or fixed charge. The insulator has just enough extra anions to take the electrons of the faces' cut bonds. The insulator was melted and quenched between the faces by the learned potential PET-MAD, with every mass set to 25 u, under restraints that keep the channel whole, its back bonds free of anions, the anions apart and the film unpolarised. Then r²SCAN relaxed it for up to about eight steps at one k-point, with the channel's inner planes held, and lined up the two sides by the potentials at their atoms. The insulator's edges are medians over 6 cells of the glass alone, which PET-MAD quenched and r²SCAN relaxed. They are from PBE0 with 1/ε∞ of exact exchange, in one snapshot of PET-MAD's zero-point and 300 K vibrations. The channel's edges are HSE06's at r²SCAN's lattice, with the valence edge raised as spin–orbit coupling raises r²SCAN's. The code is our DFT code, but for the channel's lattice and spin–orbit shift and the glass's ε∞, which are VASP's.", "check_against_measurements": {"summary": "This method failed its check, against internal photoemission from one group on 12 channels and photoemission from seven groups on silicon. Between channels, a change in the insulator's conduction edge over the channel's valence edge was 0.68 eV off (root mean square), where 0.5 was allowed and predicting no change gives 0.70. A change of insulator was 0.69 eV off for electrons, against 0.64, and 0.87 for holes, against 0.92. Without silica, both were about twice as far off as predicting no change. Against internal photoemission, the conduction edges of insulators other than silica lay 0.5 eV too low on silicon, on average, and 0.5 eV too high on germanium. Barriers for holes were 0.7 eV too high on average, and Al₂O₃'s and HfO₂'s on silicon 0.9 to 2.3 eV too high. Nine of the alloy channels weren't compared, SiGe among them. The channel's gap, which the barrier for electrons subtracts, is unchecked, as are the density, the permittivity and the bonds.", "properties": {}}, "caveats": ["The potential feels no long-range field, and it sets where the ions near the interface end up, and so the interface's dipole. Melting eight pairs again in r²SCAN moved their mean barriers by up to 0.7 eV, and the standard errors leave that out.", "A stack has a gap if r²SCAN gives it over 0.3 eV at its one k-point. The others are averaged in, and the mean is unsound if they are the majority.", "By our own rule, a cell is partly crystallised if its cations' strongest Bragg peak is over half a perfect crystal's. Glassy ones have 0.15 to 0.4 of it, and some lie between.", "The hybrid's gaps of these glasses can miss those of real films by about 2 eV either way. Silica's is 9.9 eV against a measured 8.9 (Afanas'ev and Stesmans, 2000)."], "this_stack": {"electron_barrier_ev": 1.529, "hole_barrier_ev": 2.677, "r2scan_gap_at_one_k_point_ev": 1.137}, "mean_of_all_stacks": {"electron_barrier_ev": 1.361, "hole_barrier_ev": 2.845, "percent_with_a_gap": 100.0}, "partly_crystallised": false, "strongest_bragg_peak_of_the_cations": 0.336, "mean_atom_of_the_channel_faces": {"bonds_to_insulator_anions": 2.0, "bonds_to_insulator_cations": 0.0, "bonds_along_the_face": 0.0, "share_with_under_four_bonds": 0.0}, "largest_force_left_ev_angstrom": 0.078, "quench_ps": 14.4, "structure_from_learned_potential": {"lattice_angstrom": [[10.88, 0.0, 0.0], [0.0, 10.88, 0.0], [0.0, 0.0, 32.887]], "sites_fractional": [["Si", 0.97, 0.9824, 0.4179], ["Si", 0.2719, 0.2788, 0.4167], ["Si", 0.0233, 0.5278, 0.4146], ["Si", 0.2328, 0.7369, 0.4131], ["Si", 0.5306, 0.0233, 0.4174], ["Si", 0.7222, 0.2512, 0.4118], ["Si", 0.4789, 0.4849, 0.4115], ["Si", 0.7813, 0.7538, 0.4209], ["Si", 0.1274, 0.3786, 0.3743], ["Si", 0.3773, 0.1259, 0.3761], ["Si", 0.119, 0.8805, 0.3744], ["Si", 0.3695, 0.6261, 0.3716], ["Si", 0.6148, 0.3783, 0.3685], ["Si", 0.8683, 0.1275, 0.3751], ["Si", 0.6326, 0.8704, 0.3782], ["Si", 0.8793, 0.6267, 0.3725], ["Si", 0.9999, 0.2496, 0.3332], ["Si", 0.2499, 0.0021, 0.3331], ["Si", 0.001, 0.753, 0.3308], ["Si", 0.2488, 0.4995, 0.3302], ["Si", 0.495, 0.2463, 0.33], ["Si", 0.7488, 0.9982, 0.3325], ["Si", 0.5028, 0.7522, 0.3332], ["Si", 0.7508, 0.5022, 0.3312], ["Si", 0.125, 0.125, 0.2895], ["Si", 0.375, 0.375, 0.2895], ["Si", 0.125, 0.625, 0.2895], ["Si", 0.375, 0.875, 0.2895], ["Si", 0.625, 0.125, 0.2895], ["Si", 0.875, 0.375, 0.2895], ["Si", 0.625, 0.625, 0.2895], ["Si", 0.875, 0.875, 0.2895], ["Si", 0.0, 0.0, 0.2481], ["Si", 0.25, 0.25, 0.2481], ["Si", 0.0, 0.5, 0.2481], ["Si", 0.25, 0.75, 0.2481], ["Si", 0.5, 0.0, 0.2481], ["Si", 0.75, 0.25, 0.2481], ["Si", 0.5, 0.5, 0.2481], ["Si", 0.75, 0.75, 0.2481], ["Si", 0.125, 0.375, 0.2068], ["Si", 0.375, 0.125, 0.2068], ["Si", 0.125, 0.875, 0.2068], ["Si", 0.375, 0.625, 0.2068], ["Si", 0.625, 0.375, 0.2068], ["Si", 0.875, 0.125, 0.2068], ["Si", 0.625, 0.875, 0.2068], ["Si", 0.875, 0.625, 0.2068], ["Si", 0.0, 0.25, 0.1654], ["Si", 0.25, 0.0, 0.1654], ["Si", 0.0, 0.75, 0.1654], ["Si", 0.25, 0.5, 0.1654], ["Si", 0.5, 0.25, 0.1654], ["Si", 0.75, 0.0, 0.1654], ["Si", 0.5, 0.75, 0.1654], ["Si", 0.75, 0.5, 0.1654], ["Si", 0.125, 0.125, 0.1241], ["Si", 0.375, 0.375, 0.1241], ["Si", 0.125, 0.625, 0.1241], ["Si", 0.375, 0.875, 0.1241], ["Si", 0.625, 0.125, 0.1241], ["Si", 0.875, 0.375, 0.1241], ["Si", 0.625, 0.625, 0.1241], ["Si", 0.875, 0.875, 0.1241], ["Si", 0.0017, 0.9975, 0.0823], ["Si", 0.2514, 0.2497, 0.0837], ["Si", 0.9988, 0.501, 0.0814], ["Si", 0.2495, 0.7512, 0.0817], ["Si", 0.4996, 0.0004, 0.0812], ["Si", 0.7504, 0.2493, 0.0814], ["Si", 0.5046, 0.4963, 0.0835], ["Si", 0.749, 0.7498, 0.0819], ["Si", 0.129, 0.3743, 0.0421], ["Si", 0.3753, 0.1296, 0.0406], ["Si", 0.1268, 0.8759, 0.0383], ["Si", 0.3817, 0.6242, 0.0439], ["Si", 0.6252, 0.3733, 0.0391], ["Si", 0.8751, 0.1207, 0.0409], ["Si", 0.623, 0.8737, 0.0393], ["Si", 0.8709, 0.6235, 0.0387], ["Si", 0.0208, 0.2296, 0.0024], ["Si", 0.2356, 0.0263, 0.998], ["Si", 0.9755, 0.7709, 0.9987], ["Si", 0.2746, 0.4865, 0.0032], ["Si", 0.4798, 0.2696, 0.997], ["Si", 0.7637, 0.9813, 0.9984], ["Si", 0.5152, 0.7285, 0.9991], ["Si", 0.7261, 0.5163, 0.9962], ["Hf", 0.2365, 0.4531, 0.8476], ["Hf", 0.8795, 0.2546, 0.5758], ["O", 0.6523, 0.085, 0.7831], ["O", 0.4472, 0.1001, 0.6237], ["O", 0.9244, 0.0867, 0.5983], ["O", 0.6479, 0.5472, 0.6212], ["O", 0.2912, 0.8111, 0.8054], ["Sr", 0.4584, 0.9706, 0.795], ["O", 0.4588, 0.7654, 0.9553], ["O", 0.1729, 0.046, 0.7623], ["Sr", 0.3828, 0.5629, 0.735], ["Sr", 0.0989, 0.08, 0.8317], ["O", 0.1827, 0.6314, 0.5437], ["O", 0.7075, 0.2891, 0.6024], ["O", 0.1815, 0.3026, 0.8179], ["O", 0.2112, 0.4189, 0.6221], ["O", 0.7407, 0.1795, 0.6979], ["O", 0.3732, 0.3791, 0.9843], ["O", 0.2982, 0.7928, 0.4524], ["Sr", 0.9797, 0.2748, 0.479], ["O", 0.3627, 0.6733, 0.6642], ["Hf", 0.1991, 0.8654, 0.7504], ["O", 0.2916, 0.6522, 0.8718], ["O", 0.3885, 0.1041, 0.8642], ["O", 0.601, 0.9748, 0.5627], ["O", 0.7136, 0.8604, 0.6509], ["Sr", 0.9958, 0.603, 0.7501], ["O", 0.9041, 0.1316, 0.8783], ["O", 0.7938, 0.9236, 0.8484], ["Sr", 0.9119, 0.9288, 0.91], ["Sr", 0.0122, 0.4966, 0.9415], ["O", 0.9567, 0.3467, 0.6311], ["O", 0.1123, 0.8866, 0.5188], ["O", 0.2711, 0.4066, 0.7042], ["O", 0.8958, 0.7765, 0.5649], ["O", 0.914, 0.1535, 0.7939], ["Hf", 0.7828, 0.095, 0.8313], ["O", 0.5444, 0.5451, 0.4508], ["O", 0.4518, 0.1539, 0.7106], ["O", 0.5775, 0.5939, 0.8561], ["Sr", 0.6149, 0.4769, 0.7907], ["O", 0.3673, 0.5232, 0.8059], ["O", 0.3757, 0.1258, 0.5316], ["O", 0.6042, 0.5947, 0.5331], ["O", 0.1504, 0.1956, 0.6738], ["Sr", 0.6841, 0.7518, 0.5844], ["O", 0.8803, 0.8659, 0.4355], ["O", 0.8264, 0.1718, 0.5243], ["Sr", 0.9618, 0.3705, 0.8058], ["O", 0.1177, 0.8689, 0.6913], ["O", 0.8208, 0.5444, 0.7917], ["O", 0.0035, 0.3628, 0.7286], ["Sr", 0.3632, 0.3449, 0.5134], ["O", 0.1229, 0.6389, 0.4278], ["Sr", 0.249, 0.0097, 0.4747], ["Sr", 0.5495, 0.7859, 0.6952], ["O", 0.9598, 0.2907, 0.9634], ["Sr", 0.0015, 0.6836, 0.4979], ["Hf", 0.6008, 0.2072, 0.7369], ["Hf", 0.4403, 0.6896, 0.8304], ["O", 0.0469, 0.5718, 0.6742], ["O", 0.0924, 0.5625, 0.8261], ["Hf", 0.1812, 0.6993, 0.6728], ["O", 0.0152, 0.7273, 0.9538], ["O", 0.1012, 0.8614, 0.8766], ["O", 0.1278, 0.7402, 0.6154], ["Sr", 0.9431, 0.8744, 0.6311], ["Sr", 0.155, 0.1888, 0.5979], ["O", 0.5113, 0.8458, 0.8529], ["Sr", 0.6747, 0.0731, 0.6319], ["Sr", 0.964, 0.1407, 0.7219], ["O", 0.7203, 0.0221, 0.9533], ["O", 0.0181, 0.0503, 0.4582], ["Sr", 0.2336, 0.7699, 0.9352], ["O", 0.3979, 0.3756, 0.8792], ["O", 0.5181, 0.2164, 0.953], ["Sr", 0.5051, 0.9695, 0.9166], ["Hf", 0.2002, 0.8091, 0.5629], ["O", 0.6152, 0.6182, 0.9865], ["Sr", 0.6172, 0.1381, 0.5068], ["Hf", 0.6976, 0.488, 0.489], ["Sr", 0.2954, 0.0227, 0.6728], ["O", 0.2947, 0.99, 0.9546], ["O", 0.8749, 0.8809, 0.9883], ["Hf", 0.4849, 0.245, 0.8489], ["O", 0.385, 0.8167, 0.5539], ["O", 0.8038, 0.4478, 0.539], ["Hf", 0.145, 0.7412, 0.8348], ["O", 0.9702, 0.4904, 0.4585], ["O", 0.0495, 0.8066, 0.7876], ["Sr", 0.4932, 0.7504, 0.4868], ["O", 0.7612, 0.3368, 0.4502], ["O", 0.2402, 0.9719, 0.5964], ["O", 0.5423, 0.7013, 0.7755], ["O", 0.2231, 0.5604, 0.965], ["Sr", 0.032, 0.5265, 0.5891], ["O", 0.38, 0.381, 0.4303], ["O", 0.2185, 0.2368, 0.4603], ["Sr", 0.7695, 0.3972, 0.6699], ["Sr", 0.2767, 0.2481, 0.7537], ["Sr", 0.9111, 0.9714, 0.5276], ["Hf", 0.4204, 0.0046, 0.573], ["Sr", 0.4977, 0.5409, 0.9203], ["O", 0.4511, 0.3955, 0.582], ["Sr", 0.7635, 0.2384, 0.9304], ["O", 0.7549, 0.6783, 0.463], ["O", 0.1994, 0.6778, 0.7341], ["O", 0.5852, 0.3585, 0.5115], ["Sr", 0.4144, 0.3179, 0.6525], ["Sr", 0.3559, 0.5839, 0.5954], ["O", 0.1306, 0.1334, 0.9854], ["Hf", 0.6274, 0.4373, 0.574], ["O", 0.4908, 0.9764, 0.462], ["O", 0.6606, 0.2148, 0.8628], ["O", 0.3712, 0.8895, 0.7277], ["O", 0.7645, 0.4653, 0.9521], ["Hf", 0.1085, 0.3823, 0.6749], ["O", 0.0392, 0.3072, 0.55], ["O", 0.5959, 0.3889, 0.722], ["O", 0.4841, 0.2696, 0.7901], ["Sr", 0.2715, 0.2381, 0.9252], ["O", 0.6298, 0.1381, 0.4287], ["O", 0.1472, 0.3977, 0.8971], ["Sr", 0.7305, 0.7341, 0.8224]]}, "structure_after_r2scan": {"lattice_angstrom": [[10.88, 0.0, 0.0], [0.0, 10.88, 0.0], [0.0, 0.0, 32.887]], "sites_fractional": [["Si", 0.9719, 0.9816, 0.4167], ["Si", 0.2728, 0.2776, 0.4157], ["Si", 0.023, 0.5271, 0.4137], ["Si", 0.2336, 0.7352, 0.4124], ["Si", 0.5305, 0.0226, 0.4159], ["Si", 0.7222, 0.2492, 0.4108], ["Si", 0.4794, 0.4837, 0.411], ["Si", 0.7807, 0.7559, 0.4195], ["Si", 0.1277, 0.3776, 0.3739], ["Si", 0.3774, 0.1255, 0.3754], ["Si", 0.1201, 0.8795, 0.3739], ["Si", 0.371, 0.6258, 0.3713], ["Si", 0.6159, 0.3783, 0.3681], ["Si", 0.8695, 0.127, 0.3746], ["Si", 0.6328, 0.8706, 0.3772], ["Si", 0.8789, 0.6265, 0.3721], ["Si", 0.0001, 0.2494, 0.3327], ["Si", 0.25, 0.0017, 0.3325], ["Si", 0.0011, 0.7525, 0.3305], ["Si", 0.2493, 0.4995, 0.3301], ["Si", 0.4954, 0.2465, 0.3297], ["Si", 0.7493, 0.9985, 0.332], ["Si", 0.5029, 0.7521, 0.3326], ["Si", 0.7511, 0.5023, 0.3307], ["Si", 0.125, 0.125, 0.2895], ["Si", 0.375, 0.375, 0.2895], ["Si", 0.125, 0.625, 0.2895], ["Si", 0.375, 0.875, 0.2895], ["Si", 0.625, 0.125, 0.2895], ["Si", 0.875, 0.375, 0.2895], ["Si", 0.625, 0.625, 0.2895], ["Si", 0.875, 0.875, 0.2895], ["Si", 0.0, 0.0, 0.2481], ["Si", 0.25, 0.25, 0.2481], ["Si", 0.0, 0.5, 0.2481], ["Si", 0.25, 0.75, 0.2481], ["Si", 0.5, 0.0, 0.2481], ["Si", 0.75, 0.25, 0.2481], ["Si", 0.5, 0.5, 0.2481], ["Si", 0.75, 0.75, 0.2481], ["Si", 0.125, 0.375, 0.2068], ["Si", 0.375, 0.125, 0.2068], ["Si", 0.125, 0.875, 0.2068], ["Si", 0.375, 0.625, 0.2068], ["Si", 0.625, 0.375, 0.2068], ["Si", 0.875, 0.125, 0.2068], ["Si", 0.625, 0.875, 0.2068], ["Si", 0.875, 0.625, 0.2068], ["Si", 0.0, 0.25, 0.1654], ["Si", 0.25, 0.0, 0.1654], ["Si", 0.0, 0.75, 0.1654], ["Si", 0.25, 0.5, 0.1654], ["Si", 0.5, 0.25, 0.1654], ["Si", 0.75, 0.0, 0.1654], ["Si", 0.5, 0.75, 0.1654], ["Si", 0.75, 0.5, 0.1654], ["Si", 0.125, 0.125, 0.1241], ["Si", 0.375, 0.375, 0.1241], ["Si", 0.125, 0.625, 0.1241], ["Si", 0.375, 0.875, 0.1241], ["Si", 0.625, 0.125, 0.1241], ["Si", 0.875, 0.375, 0.1241], ["Si", 0.625, 0.625, 0.1241], ["Si", 0.875, 0.875, 0.1241], ["Si", 0.0018, 0.9971, 0.0823], ["Si", 0.2514, 0.2499, 0.0833], ["Si", 0.9993, 0.5005, 0.0815], ["Si", 0.2502, 0.7501, 0.0818], ["Si", 0.5, 0.9998, 0.0815], ["Si", 0.7505, 0.2493, 0.0815], ["Si", 0.5049, 0.496, 0.0834], ["Si", 0.749, 0.7496, 0.0821], ["Si", 0.1279, 0.3741, 0.0414], ["Si", 0.3758, 0.1281, 0.0407], ["Si", 0.1269, 0.8742, 0.0386], ["Si", 0.3817, 0.6233, 0.0437], ["Si", 0.6254, 0.3728, 0.0389], ["Si", 0.8743, 0.1203, 0.0411], ["Si", 0.6227, 0.873, 0.0394], ["Si", 0.8706, 0.6228, 0.0392], ["Si", 0.0203, 0.2269, 0.002], ["Si", 0.2358, 0.0241, 0.9986], ["Si", 0.9754, 0.7694, 0.9993], ["Si", 0.2765, 0.4846, 0.0026], ["Si", 0.4804, 0.2675, 0.997], ["Si", 0.7649, 0.9796, 0.9986], ["Si", 0.5166, 0.7266, 0.999], ["Si", 0.727, 0.5163, 0.9963], ["Hf", 0.2376, 0.4495, 0.8472], ["Hf", 0.8761, 0.2542, 0.5727], ["O", 0.6538, 0.0813, 0.7822], ["O", 0.4487, 0.0927, 0.6235], ["O", 0.9227, 0.084, 0.5956], ["O", 0.6512, 0.5425, 0.6206], ["O", 0.2922, 0.806, 0.8054], ["Sr", 0.4567, 0.9693, 0.795], ["O", 0.4583, 0.7653, 0.9555], ["O", 0.1744, 0.0396, 0.7619], ["Sr", 0.3867, 0.5552, 0.7343], ["Sr", 0.0983, 0.0712, 0.8306], ["O", 0.1837, 0.6285, 0.5422], ["O", 0.7057, 0.2839, 0.6014], ["O", 0.1823, 0.298, 0.8179], ["O", 0.2101, 0.4127, 0.6209], ["O", 0.7366, 0.1759, 0.697], ["O", 0.3742, 0.3761, 0.9841], ["O", 0.2993, 0.7893, 0.452], ["Sr", 0.981, 0.2724, 0.4769], ["O", 0.3644, 0.6692, 0.6644], ["Hf", 0.1991, 0.8581, 0.7502], ["O", 0.2925, 0.6475, 0.8716], ["O", 0.3867, 0.0987, 0.8645], ["O", 0.6002, 0.9695, 0.5617], ["O", 0.7183, 0.856, 0.6505], ["Sr", 0.9989, 0.5847, 0.7518], ["O", 0.9019, 0.1353, 0.8773], ["O", 0.7958, 0.922, 0.8488], ["Sr", 0.9131, 0.932, 0.9105], ["Sr", 0.0134, 0.4935, 0.9431], ["O", 0.9566, 0.3411, 0.6294], ["O", 0.1146, 0.8837, 0.5178], ["O", 0.269, 0.4034, 0.703], ["O", 0.9007, 0.773, 0.5646], ["O", 0.9142, 0.15, 0.7942], ["Hf", 0.7814, 0.0918, 0.831], ["O", 0.5449, 0.5426, 0.4506], ["O", 0.4493, 0.1534, 0.71], ["O", 0.5746, 0.5887, 0.8574], ["Sr", 0.6177, 0.4693, 0.7928], ["O", 0.3684, 0.5177, 0.8054], ["O", 0.3777, 0.1207, 0.531], ["O", 0.6088, 0.5911, 0.5328], ["O", 0.1488, 0.1901, 0.6734], ["Sr", 0.6874, 0.7478, 0.5843], ["O", 0.8809, 0.8664, 0.434], ["O", 0.825, 0.1676, 0.5218], ["Sr", 0.9596, 0.3632, 0.8164], ["O", 0.1213, 0.862, 0.6908], ["O", 0.824, 0.5338, 0.7964], ["O", 0.0013, 0.3581, 0.727], ["Sr", 0.3587, 0.3408, 0.5138], ["O", 0.1238, 0.637, 0.4269], ["Sr", 0.2509, 0.0068, 0.4736], ["Sr", 0.552, 0.7841, 0.6964], ["O", 0.9622, 0.2833, 0.9617], ["Sr", 0.0067, 0.6824, 0.4967], ["Hf", 0.5984, 0.2042, 0.7364], ["Hf", 0.4415, 0.6854, 0.8299], ["O", 0.046, 0.5659, 0.6737], ["O", 0.094, 0.5584, 0.8254], ["Hf", 0.182, 0.6914, 0.6733], ["O", 0.017, 0.724, 0.9546], ["O", 0.1005, 0.8575, 0.8765], ["O", 0.1351, 0.7316, 0.6151], ["Sr", 0.9473, 0.8713, 0.6303], ["Sr", 0.1449, 0.1816, 0.598], ["O", 0.5145, 0.8416, 0.852], ["Sr", 0.6771, 0.0691, 0.6307], ["Sr", 0.9595, 0.1397, 0.7227], ["O", 0.7212, 0.021, 0.9535], ["O", 0.0213, 0.0483, 0.457], ["Sr", 0.2321, 0.7695, 0.9355], ["O", 0.3937, 0.3706, 0.8797], ["O", 0.5201, 0.2148, 0.953], ["Sr", 0.5062, 0.9665, 0.9173], ["Hf", 0.2011, 0.8056, 0.5623], ["O", 0.6163, 0.6173, 0.9851], ["Sr", 0.6139, 0.1345, 0.506], ["Hf", 0.6968, 0.4834, 0.4881], ["Sr", 0.2957, 0.0174, 0.673], ["O", 0.2932, 0.9881, 0.9547], ["O", 0.8754, 0.8792, 0.9877], ["Hf", 0.4812, 0.2404, 0.8493], ["O", 0.3853, 0.8124, 0.5538], ["O", 0.8034, 0.4364, 0.5388], ["Hf", 0.1458, 0.7366, 0.835], ["O", 0.9685, 0.4898, 0.4576], ["O", 0.0509, 0.8016, 0.7878], ["Sr", 0.4967, 0.749, 0.4861], ["O", 0.7612, 0.3345, 0.4493], ["O", 0.2383, 0.9683, 0.5957], ["O", 0.5468, 0.6929, 0.7757], ["O", 0.2311, 0.5558, 0.9627], ["Sr", 0.0323, 0.5225, 0.5884], ["O", 0.3797, 0.3806, 0.4293], ["O", 0.2198, 0.2346, 0.4593], ["Sr", 0.7695, 0.3915, 0.6691], ["Sr", 0.2726, 0.2446, 0.7529], ["Sr", 0.9116, 0.9682, 0.5263], ["Hf", 0.4199, 0.9997, 0.5727], ["Sr", 0.4829, 0.54, 0.9212], ["O", 0.451, 0.3941, 0.5815], ["Sr", 0.7605, 0.2386, 0.9306], ["O", 0.7502, 0.6825, 0.4616], ["O", 0.2003, 0.6705, 0.7344], ["O", 0.5823, 0.3563, 0.5104], ["Sr", 0.4096, 0.3114, 0.6509], ["Sr", 0.3542, 0.5812, 0.5956], ["O", 0.1305, 0.1302, 0.9859], ["Hf", 0.6276, 0.434, 0.5733], ["O", 0.4916, 0.9736, 0.4604], ["O", 0.6576, 0.212, 0.8617], ["O", 0.3728, 0.8842, 0.7281], ["O", 0.7716, 0.4644, 0.953], ["Hf", 0.1061, 0.3765, 0.6739], ["O", 0.0388, 0.3023, 0.5479], ["O", 0.5968, 0.386, 0.7234], ["O", 0.4805, 0.26, 0.7905], ["Sr", 0.2645, 0.2349, 0.9252], ["O", 0.629, 0.1374, 0.4277], ["O", 0.1396, 0.3945, 0.8953], ["Sr", 0.7314, 0.7284, 0.8248]]}, "definitions": "The barrier for holes is the channel's valence edge less the insulator's, and that for electrons is the insulator's conduction edge less the channel's. By our own rule, the glass's valence edge passes over one filled level for every 20 anions, which in oxides usually puts it 0.2 to 0.7 eV under the highest, and with nitrogen can put it further. Its conduction edge passes over up to as many empty levels that are spread over fewer than ten atoms.", "run_times": ["r²SCAN and HSE06 on the channel's crystal in our DFT code (8 atoms): 26 s on 16 vCPUs (Intel Xeon).", "melt, quench and vibrations of the glass with PET-MAD, 6 runs (99 atoms): 1,727 to 2,499 s each on 4 vCPUs (AMD EPYC).", "r²SCAN relaxation of the glass in our DFT code, 6 runs (99 atoms): 224 to 1,028 s each on 16 vCPUs (AMD EPYC, Intel Xeon).", "levels of the glass in our DFT code, once with HSE06 and twice with dielectric-dependent PBE0, 6 runs (99 atoms): 492 to 1,170 s each on 16 vCPUs (AMD EPYC, Intel Xeon).", "melt and quench of the insulator on the channel with PET-MAD, 10 runs (212 atoms): 420 to 1,665 s each on 16 vCPUs (AMD EPYC, Intel Xeon).", "r²SCAN relaxation of the stack in our DFT code, 10 runs (212 atoms): 144 to 443 s each on 16 vCPUs (AMD EPYC, Intel Xeon)."]}